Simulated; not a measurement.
{"formula": "TaMnRuSn", "space_group": "F-43m", "property": "orbital make-up of the electronic states", "method": {"name": "r²SCAN, with Löwdin's projections of the states", "program": "our DFT code", "known_error": "In our tests on 61 crystals, our DFT code and VASP agreed within 0.05 eV on a centre and 1 point on a share nine times in ten, but another choice of orbitals often changes a share by 10 to 60% of itself, and typically moves a centre by 0.1 eV, or by 0.3 for an early metal's d and 0.7 for a metal's p."}, "notes": ["Our DFT code projects the states on free atoms' orbitals, made orthogonal by Löwdin's method, and our own script averages over energy, so counts and shares are approximate.", "A shell's centre is the mean energy of the middle 80% of its filled states, over all its element's atoms, and its marks are the means around their 10% and 90% points. Its count includes its share of the bonds, so a formally empty shell has one too.", "Energies are from the valence-band top, and states are counted down to −12 eV, or −17 for Ta 5d, Sn 5s and Sn 5p. A shell may have gaps between its marks, so its centre is a mean and needn't be a level. Weight in a distant band can pull a mark far out, and the centre too.", "The shares of the highest filled and the lowest empty state are means over any states that are degenerate with them. Those within 0.3 eV can differ, since a flatter band nearby can outweigh that state.", "The rest of the states lies in shells that aren't named, such as most elements' outer s, or in no orbital, as between the atoms. Most metals' empty p shells aren't projected on, so their neighbours' counts and shares take in part of that weight.", "These states are calculated without spin–orbit coupling, which would split Sn 5p and Ta 5d.", "The remaining notes are on the crystal's structure and ground state.", "In an intermetallic compound, boride, carbide or silicide of a transition metal, the gap in r²SCAN can be too wide as well as too narrow."], "values": {"filled_shells": {"Ta 5d": {"electrons_per_atom": 3.9, "centre_eV": -3.39, "lower_mark_eV": -6.2, "upper_mark_eV": -1.8}, "Mn 3d": {"electrons_per_atom": 6.1, "centre_eV": -1.62, "lower_mark_eV": -3.9, "upper_mark_eV": -0.8}, "Ru 4d": {"electrons_per_atom": 7.5, "centre_eV": -3.3, "lower_mark_eV": -5.4, "upper_mark_eV": -1.3}, "Sn 5s": {"electrons_per_atom": 1.2, "centre_eV": -9.4, "lower_mark_eV": -10.5, "upper_mark_eV": -5.1}, "Sn 5p": {"electrons_per_atom": 2.9, "centre_eV": -4.65, "lower_mark_eV": -6.6, "upper_mark_eV": -2.2}}, "shares_within_0.3_eV_of_the_valence_band_top_percent": {"Mn 3d": 54, "Ru 4d": 24, "Ta 5d": 14, "Sn 5p": 2, "the rest": 5}, "shares_within_0.3_eV_of_the_conduction_band_bottom_percent": {"Ta 5d": 86, "Ru 4d": 5, "Mn 3d": 5, "Sn 5p": 2, "the rest": 3}, "shares_of_the_highest_filled_state_percent": {"Mn 3d": 47, "Ru 4d": 24, "Ta 5d": 22, "Sn 5p": 1, "the rest": 7}, "shares_of_the_lowest_empty_state_percent": {"Ta 5d": 97, "the rest": 3}}, "structure": {"cell": {"a": 6.237}, "sites": [["Ta", "4a", 0, 0, 0], ["Mn", "4c", 0.25, 0.25, 0.25], ["Ru", "4d", 0.75, 0.75, 0.75], ["Sn", "4b", 0.5, 0.5, 0.5]], "relaxed_in": "r²SCAN", "starting_structure": "a calculated one from the Open Quantum Materials Database"}, "ground_state": {"method": "r²SCAN", "program": "our DFT code", "energy_above_hull_meV_per_atom": 93, "magnetic_order": "none"}, "run_times": {"this_property": ["Our DFT code, r²SCAN single point with density of states (4 atoms, 8×8×8 k-mesh, 15×15×15 k-mesh for the density of states): 14 s on 4 vCPUs (AMD EPYC)."]}}